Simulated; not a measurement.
{"material": "amorphous Al₃₉Zn₃₇Si₂₄ oxide", "family": "silicate glasses and oxynitrides", "design": {"base": "Al", "second": "Si", "second_percent": 24, "third": "Zn", "third_percent": 37, "fourth": null, "fourth_percent": 0, "nitrogen": 0}, "nominal_atomic_percent": {"Al": 16.02, "O": 58.93, "Si": 9.86, "Zn": 15.2}, "method": "One cell of this glass, which learned potentials quenched from the melt and DFT then relaxed. One cell's values scatter about the glass's. Springs kept the hot anions from pairing. So fast a quench leaves more disorder than a real glass has, and the composition may really crystallise or unmix. VASP then calculated the cells in r²SCAN+rVV10 at one k-point, without spin. A cell counts as relaxed if no force is over 0.15 eV/Å. A learned potential proposes how the ions follow a strain or a field, and directions in which it slides are pinned. That can leave one cell's modulus a fifth too high. The moduli are Voigt's averages, an upper bound. Neighbours are counted within 1.32 times the cation's usual distance to its three nearest anions, and their means are over the cations. The mean bond length averages each kind of bond's median. The formation energy is from the elements' crystals and molecules, whose runs had their own cutoff and k-meshes, with no correction. The electrons' responses are plain r²SCAN's. The spectrum is of independent electrons on a finer mesh, with the empty bands raised by HSE06's shift. Tauc's line is fitted where α is 30,000 to 200,000 per cm, and no gap is given where it ends well below the cells' lowest transitions. The index is at 633 nm, from ε∞ in a finite field, with that spectrum's dispersion.", "check_against_measurements": {"summary": "Against measurements on dense films and bulk glasses of oxides and oxynitrides, this method's mean error, and its root-mean-square error in a change, were: density 1% low and 5% (45 cases); Young's modulus 18% low and 21% (29 cases); index 1% high and 3% (34 cases); dielectric constant κ 3% low and 37% (76 cases); Tauc gap 13% low and 23% (31 cases, and 1 with no value). Over amorphous materials of all sorts, they were 1% high and 2% for 50 bond lengths, and 1% high and 13% for 53 coordination numbers. No formation energy or thermal conductivity was compared.", "properties": {"density": {"bar": "met", "least_change_taken_as_resolved": "12%"}, "Young's modulus": {"bar": "missed, with an error in a change of 21% (23% among films), against a bar of 11% and 64% for predicting no change", "least_change_taken_as_resolved": "26%"}, "refractive index": {"bar": "missed, with an error in a change of 4.1% among films, against a bar of 3.5% and 19% for predicting no change", "least_change_taken_as_resolved": "7%"}, "dielectric constant κ": {"bar": "missed, with an error in a change of 37% (45% among films), against a bar of 15% and 90% for predicting no change", "least_change_taken_as_resolved": "57%"}, "Tauc gap": {"bar": "missed, with an error in a change of 23%, against a bar of 9% and 39% for predicting no change", "least_change_taken_as_resolved": "26%"}, "mean bond length": {"bar": "missed, with an error in a change of 2.7% among films, against a bar of 2% and 22% for predicting no change", "least_change_taken_as_resolved": "4%"}, "mean coordination number": {"bar": "missed, with an error in a change of 13% (15% among films), against a bar of 10% and 69% for predicting no change", "least_change_taken_as_resolved": "17%"}}}, "atoms_in_the_cell": {"Al": 16, "O": 59, "Si": 10, "Zn": 15}, "density_g_per_cm3": 3.646, "mean_coordination": 4.268, "mean_bond_length_angstrom": 1.824, "formation_energy_ev_per_atom": -2.651, "failures": ["It gave no elastic constants. They came out unstable, which this method's noise can cause."], "structure_from_the_learned_potential": {"cubic_cell_side_angstrom": 10.662, "positions_angstrom": {"Al": [[7.947, 2.751, 8.56], [9.435, 9.342, 10.156], [1.228, 7.237, 0.37], [10.304, 1.462, 1.129], [6.495, 10.574, 10.096], [0.538, 6.076, 8.685], [2.557, 3.715, 7.511], [5.591, 7.133, 8.38], [2.497, 2.456, 10.33], [9.792, 5.086, 4.269], [0.658, 8.852, 6.534], [4.119, 8.688, 0.286], [2.015, 5.49, 3.163], [4.481, 0.807, 1.292], [3.982, 3.447, 4.871], [3.79, 9.008, 6.483]], "O": [[9.051, 5.489, 5.834], [1.304, 6.852, 2.088], [7.696, 3.699, 10.044], [2.229, 8.255, 5.899], [6.389, 9.98, 8.407], [0.006, 4.207, 2.684], [4.624, 5.747, 1.14], [7.752, 9.398, 0.094], [2.463, 3.872, 4.097], [7.859, 6.265, 1.031], [0.875, 10.406, 7.384], [8.162, 9.872, 3.633], [9.534, 5.458, 8.576], [6.284, 6.777, 3.02], [5.179, 3.959, 3.616], [8.758, 2.136, 1.22], [4.91, 0.578, 2.989], [0.235, 7.415, 7.451], [3.92, 4.187, 6.471], [0.372, 1.13, 2.724], [0.792, 6.007, 4.437], [9.598, 2.496, 8.072], [9.049, 9.664, 8.398], [1.986, 6.348, 9.653], [4.52, 1.819, 5.273], [3.443, 10.421, 7.416], [4.734, 7.75, 7.071], [5.24, 7.739, 10.009], [2.486, 0.842, 4.102], [0.868, 2.689, 0.527], [2.161, 1.0, 9.372], [2.62, 0.308, 1.528], [4.768, 10.283, 10.662], [8.977, 0.627, 5.808], [9.123, 6.691, 3.356], [7.226, 2.2, 3.88], [2.417, 8.575, 0.076], [6.435, 1.01, 1.059], [4.219, 9.677, 4.88], [7.145, 3.146, 7.058], [3.918, 2.357, 0.691], [10.396, 7.924, 10.369], [0.052, 5.219, 0.203], [7.291, 1.465, 9.62], [7.381, 7.554, 8.246], [1.411, 9.287, 3.18], [10.009, 3.36, 5.038], [7.729, 9.045, 6.174], [7.817, 4.679, 3.326], [2.302, 4.535, 1.568], [5.312, 5.447, 8.71], [2.039, 2.116, 7.03], [10.4, 0.035, 0.121], [4.419, 8.279, 1.991], [10.163, 8.989, 5.2], [1.252, 4.91, 7.377], [6.46, 3.394, 1.532], [2.954, 3.701, 9.217], [3.586, 6.448, 3.552]], "Si": [[2.202, 0.685, 7.742], [6.684, 3.502, 3.141], [8.734, 9.833, 5.114], [0.737, 4.226, 1.236], [7.763, 6.201, 2.651], [1.686, 0.17, 2.853], [4.759, 6.739, 2.412], [4.097, 0.571, 4.397], [7.348, 2.397, 0.461], [7.585, 9.156, 7.783]], "Zn": [[9.834, 0.706, 7.561], [6.977, 7.664, 0.156], [8.849, 6.703, 7.196], [5.625, 4.172, 7.374], [8.276, 2.432, 5.508], [1.567, 6.369, 6.124], [1.608, 10.223, 10.573], [3.051, 8.391, 3.74], [4.302, 3.928, 1.69], [9.987, 4.1, 6.962], [0.094, 7.785, 3.416], [7.01, 0.47, 2.904], [0.854, 2.74, 4.034], [8.843, 5.208, 10.363], [3.721, 5.479, 9.874]]}}, "structure_relaxed_by_dft": {"cubic_cell_side_angstrom": 10.63, "positions_angstrom": {"Al": [[7.93, 2.755, 8.537], [9.387, 9.317, 10.14], [1.21, 7.212, 0.376], [10.265, 1.474, 1.124], [6.465, 10.551, 10.061], [0.532, 6.042, 8.652], [2.548, 3.707, 7.486], [5.562, 7.08, 8.335], [2.49, 2.453, 10.298], [9.767, 5.068, 4.244], [0.656, 8.816, 6.514], [4.097, 8.658, 0.285], [2.021, 5.477, 3.159], [4.46, 0.804, 1.285], [3.979, 3.449, 4.861], [3.789, 8.963, 6.454]], "O": [[9.002, 5.471, 5.799], [1.318, 6.821, 2.084], [7.636, 3.712, 10.007], [2.226, 8.234, 5.861], [6.345, 9.963, 8.369], [0.001, 4.198, 2.672], [4.633, 5.735, 1.152], [7.703, 9.369, 0.088], [2.468, 3.852, 4.068], [7.825, 6.257, 1.03], [0.874, 10.369, 7.361], [8.132, 9.823, 3.605], [9.497, 5.419, 8.544], [6.273, 6.771, 3.053], [5.188, 3.967, 3.641], [8.731, 2.171, 1.208], [4.889, 0.601, 2.982], [0.239, 7.386, 7.435], [3.899, 4.197, 6.452], [0.357, 1.138, 2.721], [0.796, 5.967, 4.427], [9.588, 2.482, 8.079], [9.007, 9.63, 8.384], [1.977, 6.33, 9.621], [4.516, 1.826, 5.283], [3.443, 10.368, 7.399], [4.731, 7.683, 7.003], [5.186, 7.698, 9.952], [2.474, 0.842, 4.112], [0.867, 2.681, 0.521], [2.157, 0.996, 9.341], [2.609, 0.323, 1.528], [4.747, 10.25, 10.624], [8.943, 0.612, 5.791], [9.114, 6.688, 3.343], [7.223, 2.184, 3.857], [2.396, 8.547, 0.093], [6.41, 1.011, 1.047], [4.23, 9.651, 4.87], [7.14, 3.128, 7.025], [3.917, 2.35, 0.675], [10.345, 7.901, 10.363], [0.061, 5.214, 0.186], [7.265, 1.467, 9.578], [7.349, 7.526, 8.244], [1.398, 9.263, 3.169], [9.985, 3.341, 5.022], [7.701, 8.996, 6.155], [7.819, 4.67, 3.306], [2.306, 4.523, 1.56], [5.307, 5.402, 8.691], [2.042, 2.108, 6.993], [10.351, 0.043, 0.125], [4.415, 8.267, 1.99], [10.133, 8.951, 5.184], [1.245, 4.891, 7.348], [6.426, 3.391, 1.533], [2.941, 3.699, 9.187], [3.583, 6.426, 3.56]], "Si": [[2.203, 0.679, 7.715], [6.678, 3.498, 3.138], [8.705, 9.784, 5.092], [0.738, 4.218, 1.226], [7.747, 6.204, 2.654], [1.672, 0.179, 2.853], [4.757, 6.728, 2.427], [4.094, 0.58, 4.4], [7.311, 2.404, 0.452], [7.544, 9.129, 7.764]], "Zn": [[9.802, 0.697, 7.547], [6.94, 7.621, 0.106], [8.811, 6.677, 7.17], [5.611, 4.139, 7.344], [8.262, 2.418, 5.482], [1.59, 6.345, 6.1], [1.589, 10.191, 10.534], [3.036, 8.371, 3.738], [4.29, 3.91, 1.696], [9.961, 4.078, 6.934], [0.096, 7.772, 3.402], [6.989, 0.462, 2.882], [0.86, 2.728, 4.028], [8.813, 5.19, 10.344], [3.718, 5.471, 9.863]]}}, "run_times": ["melt and quench on the learned potential PET-MAD-S 1.6 (with VASP's single points, to correct its pressure), 4 runs (100 atoms): 6,218 to 9,581 s each on 4 vCPUs (AMD EPYC).", "r²SCAN+rVV10 relaxation in VASP, 6 runs (97 to 102 atoms): 524 to 2,001 s each on 16 vCPUs (AMD EPYC, Intel Xeon).", "r²SCAN response to a field in VASP, 4 runs (100 to 102 atoms): 1,202 to 1,658 s each on 16 vCPUs (AMD EPYC, Intel Xeon).", "r²SCAN+rVV10 force constants in VASP, 4 runs (100 to 102 atoms): 963 to 1,783 s each on 16 vCPUs (AMD EPYC, Intel Xeon).", "r²SCAN+rVV10 elastic constants in VASP, 5 runs (97 to 102 atoms): 1,878 to 2,167 s each on 16 vCPUs (AMD EPYC, Intel Xeon).", "HSE06 levels in VASP, 4 runs (100 to 102 atoms): 111 to 194 s each on 16 vCPUs (AMD EPYC, Intel Xeon).", "r²SCAN optical spectrum in VASP, 4 runs (100 to 102 atoms): 404 to 962 s each on 16 vCPUs (AMD EPYC).", "melt and quench on the learned potential PET-MAD-S 1.6 (with VASP's single points, to correct its pressure), 2 runs (97 to 102 atoms): 2,617 to 3,135 s each on 16 vCPUs (AMD EPYC).", "r²SCAN+rVV10 elastic constants in VASP, with no result: 2,189 s on 16 vCPUs (AMD EPYC)."]}